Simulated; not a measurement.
{"formula": "RbAtF2", "space_group": "R-3m", "property": "spin–orbit splittings at the band edges", "method": {"name": "r²SCAN with spin–orbit coupling", "program": "dft", "known_error": "In our tests on 11 semiconductors with no atom heavier than tellurium, r²SCAN's split-off energies were typically 5% under the measured ones (in Carrier and Wei, arXiv:cond-mat/0403409), while its gaps are usually too narrow, and its spin splittings have had only one test against measurement (Sakano et al., arXiv:1205.3005)."}, "notes": ["The bands, and so the gap, were made self-consistent with spin–orbit coupling, with no atom moved.", "The crystal has an inversion, which with time reversal keeps every level twofold, so no band's spins are split.", "Coordinates of k are in the reciprocal axes of the conventional cell.", "The remaining notes are on the crystal's structure and ground state.", "Nearly all the compounds of At from which the hull is built are copies of like elements' compounds, so a missing competing phase is likelier than usual.", "Spin–orbit coupling, left out unless a result names it, is strong in At. In our r²SCAN tests it raised four astatides' formation energies by 0.2 eV per At atom, lowered KAtF₄'s by as much, and narrowed the astatides' gaps by up to 0.9 eV.", "The gap of a halide in r²SCAN is typically 25 to 35% too narrow, by our tests.", "With spin–orbit coupling a gap in r²SCAN is usually too narrow, so it needn't be nearer the real one than the gap without."], "values": {"r²SCAN_gap_without_the_coupling_eV": 1.92, "r²SCAN_gap_with_the_coupling_eV": 1.34, "valence_top_at": "Γ", "conduction_bottom_at": "zone-boundary point k = (0, 0, 1.5)", "valence_spin_splitting_meV": 0, "valence_spin_splitting_coefficient_α_eV_Å": 0, "conduction_spin_splitting_meV": 0, "conduction_spin_splitting_coefficient_α_eV_Å": 0}, "structure": {"cell": {"a": 4.621, "c": 19.314}, "sites": [["Rb", "3a", 0, 0, 0], ["At", "3b", 0, 0, 0.5], ["F", "6c", 0, 0, 0.3864]], "relaxed_in": "r²SCAN", "starting_structure": "a guess, made by putting other elements into another crystal's structure, with its cell estimated from like compounds, by learned potentials and a fit to DFT's volumes"}, "ground_state": {"method": "r²SCAN", "program": "dft", "energy_above_hull_meV_per_atom": 64, "magnetic_order": "none"}, "notes_on_the_results": {"notes": ["Without the coupling, neither edge is a threefold level that lies clear of the other bands, so no split-off energy is given."]}, "run_times": {"this_property": ["r²SCAN+SOC single point with band energies (4 atoms, 108 k-points, with a search for the band edges over many further k-points): 12 s on 16 vCPUs (Intel Xeon)."]}}